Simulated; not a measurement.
{"formula": "Na2B8O13", "space_group": "P2_1/c", "property": "a structure, formation energy and energy above competing phases from up to four learned potentials", "method": {"name": "a look by learned potentials, starting from the crystal as relaxed in r²SCAN", "program": "UPET 0.3.1; MACE 0.3.16; ASE 3.30", "run_in": "the learned potential PET-MAD", "as_run": ["Learned potentials relaxed the crystal again, with its symmetry kept, so the structure and all values here come from their relaxations and not from DFT's. They give no moments and no gap. This is PET-MAD's structure."], "in_general": "Up to four learned potentials, and not DFT, relax the crystal, its elements and its likeliest competing phases: PET-MAD 1.6 and PET-OMATPES, which learned r²SCAN, and PET-OMat and MACE-MPA-0, which learned PBE. The first that suits it gives the values. None has dispersion or tells magnetic orders apart. For nine in ten dense, nonmagnetic crystals, volume was within 1% of r²SCAN's, and energy above competing phases within 25 meV per atom. ASE relaxes each structure, and our own scripts compare their energies. A gas is taken as a solid, with a fixed correction to r²SCAN's gas in the potentials that learned that functional."}, "notes": ["potential | learned from | space group | volume (Å³ per atom) | formation energy (eV per atom) | height above the lowest mixture (meV per atom)", "Fixed settings of the potentials' relaxations of a crystal and its competing phases, unless a run says otherwise: BFGS moves the atoms and the cell together, in steps of up to 0.15 Å, until the forces are under 0.003 eV/Å or ten energies in a row lie within 0.04 meV per atom. It stops after 300 steps, or fewer in a cell of over 20 atoms, and has then settled only if its energy moved by under 2 meV per atom in the last fifth of those steps."], "structure": {"cell": {"a": 8.38, "b": 17.788, "c": 6.502, "beta": 97.52}, "sites": [["Na", "4e", 0.0245, 0.1356, 0.4025], ["Na", "4e", 0.426, 0.6, 0.4559], ["B", "4e", 0.0247, 0.6726, 0.5181], ["B", "4e", 0.1849, 0.0817, 0.9268], ["B", "4e", 0.1957, 0.0118, 0.581], ["B", "4e", 0.2288, 0.2172, 0.9107], ["B", "4e", 0.2595, 0.5059, 0.7327], ["B", "4e", 0.2616, 0.746, 0.9644], ["B", "4e", 0.3144, 0.6086, 0.9882], ["B", "4e", 0.4711, 0.2019, 0.4406], ["O", "4e", 0.0362, 0.1032, 0.0126], ["O", "4e", 0.0642, 0.23, 0.9078], ["O", "4e", 0.1406, 0.0627, 0.7083], ["O", "4e", 0.1711, 0.6892, 0.4543], ["O", "4e", 0.1866, 0.0349, 0.3753], ["O", "4e", 0.2033, 0.6757, 0.9579], ["O", "4e", 0.248, 0.5587, 0.1347], ["O", "4e", 0.2737, 0.0214, 0.041], ["O", "4e", 0.2942, 0.1487, 0.9315], ["O", "4e", 0.3105, 0.2167, 0.3909], ["O", "4e", 0.3274, 0.574, 0.7884], ["O", "4e", 0.426, 0.7404, 0.4823], ["O", "4e", 0.4733, 0.6324, 0.0871]], "relaxed_in": "r²SCAN", "starting_structure": "a measured one from the Crystallography Open Database"}, "values": {"volume_in_a_learned_potential_at_its_own_relaxed_structure_in_Å³_per_atom": 10.45, "formation_energy_in_a_learned_potential_at_its_own_relaxed_structures_in_eV_per_atom": -2.582, "energy_above_competing_phases_in_a_learned_potential_at_its_own_relaxed_structures_in_meV_per_atom": -17}, "notes_on_the_results": {"notes": ["Learned potentials relaxed the crystal again, with its symmetry kept, so the structure and all values here come from their relaxations and not from DFT's. They give no moments and no gap. This is PET-MAD's structure.", "Relaxed Na₂B₈O₁₃: space group P2_1/c, 92 atoms in the primitive cell, 10.45 Å³ per atom, 2.35 g/cm³", "{\"group\": \"P2_1/c\", \"cell\": {\"a\": 8.381, \"b\": 17.78, \"c\": 6.507, \"beta\": 97.52}, \"sites\": [[\"Na\", \"4e\", 0.0268, 0.1364, 0.4078], [\"Na\", \"4e\", 0.4264, 0.6013, 0.4588], [\"B\", \"4e\", 0.0246, 0.6727, 0.5165], [\"B\", \"4e\", 0.1848, 0.0817, 0.927], [\"B\", \"4e\", 0.1972, 0.012, 0.5817], [\"B\", \"4e\", 0.2287, 0.2174, 0.9123], [\"B\", \"4e\", 0.2606, 0.5053, 0.7335], [\"B\", \"4e\", 0.262, 0.7459, 0.9657], [\"B\", \"4e\", 0.3154, 0.6085, 0.9884], [\"B\", \"4e\", 0.4704, 0.2018, 0.4407], [\"O\", \"4e\", 0.0362, 0.1032, 0.0129], [\"O\", \"4e\", 0.0644, 0.2303, 0.911], [\"O\", \"4e\", 0.1402, 0.0623, 0.709], [\"O\", \"4e\", 0.1716, 0.6892, 0.4542], [\"O\", \"4e\", 0.1885, 0.0354, 0.3766], [\"O\", \"4e\", 0.2043, 0.6754, 0.958], [\"O\", \"4e\", 0.25, 0.5585, 0.1352], [\"O\", \"4e\", 0.2736, 0.0217, 0.0416], [\"O\", \"4e\", 0.2938, 0.1488, 0.9306], [\"O\", \"4e\", 0.3097, 0.2164, 0.3935], [\"O\", \"4e\", 0.328, 0.5735, 0.7885], [\"O\", \"4e\", 0.4264, 0.7403, 0.4861], [\"O\", \"4e\", 0.4747, 0.6321, 0.0853]]}", "Neighbours: Na1 has 8 O at 2.28 to 2.86 Å. Na2 has 8 O at 2.45 to 2.89 Å. B1, B3, B4, B5, B6 and B8 have 3 O at 1.34 to 1.39 Å. B2 and B7 have 4 O at 1.45 to 1.51 Å. O1, O2, O3, O11, O12 and O13 have 2 B at 1.34 to 1.48 Å (117 to 133° apart) and 1 Na at 2.39 to 2.65 Å. O4, O7 and O8 have 2 B at 1.36 to 1.46 Å (122 to 132° apart) and 2 Na at 2.53 to 2.89 Å. O5 has 2 B at 1.38 and 1.39 Å (121° apart) and 1 Na at 2.28 Å. O6 and O9 have 2 B (1 at 1.34 and 1 at 1.50 to 1.51 Å) (119 to 121° apart) and 1 Na at 2.33 to 2.51 Å. O10 has 2 B at 1.37 Å (129° apart) and 1 Na at 2.78 Å. The shortest Na–B distance is 2.79 Å and Na–Na 3.82 Å.", "PET-MAD | r²SCAN | P2_1/c | 10.45 | −2.582 | −17", "PET-OMATPES | r²SCAN | P2_1/c | 10.32 | −2.551 | −13", "PET-OMat | PBE | P2_1/c | 11.28 | −2.407 | −15", "MACE-MPA-0 | PBE | P2_1/c | 11.48 | −2.368 | −11", "Each potential's energies are on its own scale. It relaxed the elements too, and the listed phases that were likeliest to compete: 8 compounds of other formulas. In PET-MAD the energy above these competing phases is −17 meV per atom, which is the height above the mixture.", "In PET-MAD and PET-OMATPES, the lowest mixture is 78% NaB₃O₅ (space group P2_1/c) and 22% B₂O₃ (from the Materials Project, space group P3_121), by atoms. In PET-OMat and MACE-MPA-0, it is 78% NaB₃O₅ (space group P2_1/c) and 22% B₂O₃ (from our own calculations, space group Cm), by atoms.", "Relaxing the crystal took 21 steps in PET-MAD, 47 steps in PET-OMATPES (from PET-MAD's result), 65 steps in PET-OMat and 65 steps in MACE-MPA-0."]}, "run_times": {"this_calculation": ["The learned potentials MACE-MPA-0, PET-MAD, PET-OMat and PET-OMATPES, relaxation in each, 13 runs: from 16 s (1 atom) to 7.0 min (92 atoms) on 4 vCPUs (AMD EPYC), summing to 36 min.", "The learned potentials MACE-MPA-0, PET-MAD, PET-OMat and PET-OMATPES, relaxation in each (166 atoms): 5.0 min on 16 vCPUs (AMD EPYC).", "Together these used 3.7 vCPU-hours."]}}